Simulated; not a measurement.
{"material": "amorphous C₆₉H₃₁ at 2.540 g/cm³", "family": "covalent amorphous films", "design": {"base": "C", "second": "H", "second_percent": 31, "third": null, "third_percent": 0, "fourth": null, "fourth_percent": 0, "packing": 92}, "nominal_atomic_percent": {"C": 69.0, "H": 31.0}, "method": "Learned potentials (NEPs) cooled 6 melts of about 129 atoms (starting temperature 4000 K) at 8.8 to 35 K/ps, at the design's density. Of several coolings of each, the amorphous one of lowest energy was annealed by the learned potential PET-MAD. The amorphous ones were 5 from NEP89. r²SCAN+rVV10 then relaxed each glass's atoms at 0 K. Springs hindered gas molecules from forming while it was hot, and where there is Si they also hinder any O from bonding to C or H. The density is an input. So fast a quench leaves far more dangling bonds than a real film has, and the composition may really crystallise or unmix. VASP then calculated the cells in r²SCAN+rVV10 at one k-point, without spin. A cell counts as relaxed if no force is over 0.15 eV/Å. A learned potential proposes how the ions follow a strain or a field, and directions in which it slides are pinned. That can leave one cell's modulus a fifth too high. The moduli are Voigt's averages, an upper bound. Neighbours are counted within 0.4 Å of the sum of their covalent radii but not across four-membered rings, and their means are over the atoms other than hydrogen. The mean bond length averages each kind of bond's median, and leaves out bonds to hydrogen. The formation energy is from the elements' crystals and molecules, whose runs had their own cutoff and k-meshes, with no correction. The electrons' responses are plain r²SCAN's. The spectrum is of independent electrons on a finer mesh, with the empty bands raised by HSE06's shift. The index is at 633 nm, from ε∞ in a finite field, with that spectrum's dispersion. A defect's absorption can pull a cell's index below √ε∞.", "check_against_measurements": {"summary": "Against measurements on deposited films, at their measured densities, this method's mean error, and its root-mean-square error in a change, were: Young's modulus 15% high and 31% (9 cases, and 4 with no value); index 31% high and 76% (10 cases, and 7 with no value); dielectric constant κ 4% low and 23% (13 cases, and 1 with no value). Over amorphous materials of all sorts, they were 1% high and 2% for 50 bond lengths, and 1% high and 13% for 53 coordination numbers. The index did no better than predicting no change. No formation energy or thermal conductivity was compared.", "properties": {"Young's modulus": {"bar": "missed, with an error in a change of 31%, against a bar of 22% and 143% for predicting no change", "least_change_taken_as_resolved": "37%"}, "dielectric constant κ": {"bar": "missed, with an error in a change of 23%, against a bar of 15% and 40% for predicting no change", "least_change_taken_as_resolved": "27%"}, "mean bond length": {"bar": "missed, with an error in a change of 2.7% among films, against a bar of 2% and 22% for predicting no change", "least_change_taken_as_resolved": "4%"}, "mean coordination number": {"bar": "missed, with an error in a change of 13% (15% among films), against a bar of 10% and 69% for predicting no change", "least_change_taken_as_resolved": "17%"}}, "failed": {"refractive index": "an error in a change of 76%, against a bar of 3.5% and 18% for predicting no change"}}, "caution": "Some of these results are doubtful; see the notes after them.", "density_g_per_cm3": {"mean": 2.54, "standard_error": 0.0, "cells": 5}, "youngs_modulus_gpa": {"mean": 414.913, "standard_error": 12.292, "cells": 5}, "mean_coordination": {"mean": 3.622, "standard_error": 0.023, "cells": 5}, "mean_bond_length_angstrom": {"mean": 1.504, "standard_error": 0.005, "cells": 5}, "formation_energy_ev_per_atom": {"mean": 0.318, "standard_error": 0.005, "cells": 5}, "pressure_gpa": {"mean": 16.728, "standard_error": 1.592, "cells": 5}, "reuss_lower_bound_on_youngs_modulus_gpa": 387.741, "neighbours": {"C": {"C": {"number": 3.173, "median_distance_angstrom": 1.504}, "H": {"number": 0.449, "median_distance_angstrom": 1.082}}, "H": {"C": {"number": 1.0, "median_distance_angstrom": 1.082}}}, "notes_on_the_results": {"remarks": ["1 of the 6 melts ended with crystallites or stacked layers, and is left out.", "Cell 1 gave no response to a field. Its gap in r²SCAN is under 0.25 eV, which is too narrow for a finite field.", "Cell 2 gave no response to a field. Its ε∞ was very uneven or far too large, as a level in the gap can make it, and is left out.", "Cell 3 gave no response to a field. Its gap in r²SCAN is under 0.25 eV, which is too narrow for a finite field.", "Cell 4 gave no response to a field. Its ε∞ was very uneven or far too large, as a level in the gap can make it, and is left out.", "HSE06's highest filled and lowest empty levels at Γ, which may be a defect's, lie 0.41, 0.44, 0.44, 0.36 eV apart in the cells. It puts the six levels on each side of the gap 0.69 eV further apart, on average, than r²SCAN does."]}, "run_times": ["melt and quenches on learned NEPs in LAMMPS, and an anneal on PET-MAD-S 1.6, 6 runs (129 atoms): 9,433 to 9,803 s each on 4 vCPUs (AMD EPYC).", "r²SCAN+rVV10 relaxation in VASP, 5 runs (129 atoms): 426 to 722 s each on 16 vCPUs (AMD EPYC).", "r²SCAN response to a field in VASP, with no result, 2 runs: 44 to 55 s each on 16 vCPUs (Intel Xeon).", "r²SCAN+rVV10 elastic constants in VASP, 5 runs (129 atoms): 650 to 884 s each on 16 vCPUs (AMD EPYC, Intel Xeon).", "HSE06 levels in VASP, 4 runs (129 atoms): 90 to 423 s each on 16 vCPUs (AMD EPYC, Intel Xeon).", "r²SCAN optical spectrum in VASP, 4 runs (129 atoms): 236 to 652 s each on 16 vCPUs (AMD EPYC, Intel Xeon).", "r²SCAN response to a field in VASP, 2 runs (129 atoms): 819 to 1,237 s each on 16 vCPUs (AMD EPYC, Intel Xeon).", "r²SCAN+rVV10 force constants in VASP, 2 runs (129 atoms): 536 to 716 s each on 16 vCPUs (AMD EPYC, Intel Xeon)."]}